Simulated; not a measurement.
{"formula": "Rb2SnBr6", "space_group": "Fm-3m", "property": "Seebeck coefficient against doping and temperature", "of": {"carriers": "electrons"}, "method": {"name": "Boltzmann equation at a constant relaxation time, on r²SCAN's bands with spin–orbit coupling and without rVV10", "program": "The DFT code and BoltzTraP2 26.3.1", "known_error": "In our only tests with gaps over 1 eV in r²SCAN, on three oxides and TiCoSb, whose gaps reach 2.2 eV, it fell short of all 14 measured coefficients, typically by a third."}, "notes": ["BoltzTraP2 interpolated the bands from 43 k-points that symmetry leaves distinct, and misses further points near the edges by about 1 meV.", "Each mass is that of one parabolic band with as many electrons and the same conductivity or Seebeck coefficient.", "While one sign of carrier conducts, the coefficient depends on how the relaxation time changes with energy, and not on its length. The second set of values has scattering in proportion to the density of states, which in doped crystals missed measurements by more, nearly always falling short, and sometimes had the wrong sign.", "The highest power factor is sought among the dopings of 10¹⁷ to 10²¹ per cm³ that give the coefficient the carriers' own sign, and leave the Fermi level within 0.5 eV of the gap.", "Doping only moves the Fermi level in the static crystal's bands, which is crude at 10²¹ per cm³. Phonon drag and polarons are left out, and whether the crystal can be so doped or so heated isn't calculated.", "The remaining notes are on the crystal's structure and ground state.", "The gap of a halide in r²SCAN+rVV10 is typically 25 to 35% too narrow, by our tests."], "caution": "Some of these results are doubtful; see the notes after them.", "values": {"net_doping_per_cm3": [1e+18, 1e+19, 1e+20, 1e+21], "seebeck_coefficient_microvolt_per_K": {"300 K": [-356, -171, -50, null], "600 K": [-448, -255, -96, null], "900 K": [-504, -308, -134, null]}, "seebeck_coefficient_with_scattering_by_density_of_states_microvolt_per_K": {"300 K": [-304, -127, -25, null], "600 K": [-393, -202, -54, null], "900 K": [-445, -250, -82, null]}, "conductivity_over_relaxation_time_1e18_per_ohm_m_s": {"300 K": [0.079, 0.77, 6.7, null], "600 K": [0.074, 0.73, 6.5, null], "900 K": [0.069, 0.68, 6.2, null]}, "undoped_seebeck_coefficient_microvolt_per_K": {"900 K": -565}, "undoped_seebeck_coefficient_with_scattering_by_density_of_states_microvolt_per_K": {"900 K": -828}, "undoped_conductivity_over_relaxation_time_1e18_per_ohm_m_s": {"900 K": 0.00081}, "undoped_carriers_of_each_sign_per_cm3": {"900 K": 9900000000000000.0}, "fermi_level_above_the_conduction_band_bottom_eV": {"300 K": [-0.04, 0.03, 0.21, null], "600 K": [-0.14, -0.01, 0.19, null], "900 K": [-0.26, -0.08, 0.17, null]}, "conductivity_mass_in_electron_masses": {"300 K": [0.36, 0.36, 0.42, null], "600 K": [0.38, 0.39, 0.43, null], "900 K": [0.41, 0.41, 0.46, null]}, "seebeck_mass_in_electron_masses": {"300 K": [0.34, 0.34, 0.36, null], "600 K": [0.35, 0.35, 0.37, null], "900 K": [0.36, 0.36, 0.38, null]}, "highest_power_factor_over_relaxation_time_1e10_W_per_m_K2_s": {"300 K": 2.3, "600 K": 6.4, "900 K": 11}, "doping_at_that_power_factor_per_cm3": {"300 K": 2e+19, "600 K": 5e+19, "900 K": 9e+19}, "seebeck_coefficient_at_that_power_factor_microvolt_per_K": {"300 K": -132, "600 K": -136, "900 K": -139}, "gap_of_these_bands_eV": 1.49}, "structure": {"cell": {"a": 10.588}, "sites": [["Rb", "8c", 0.25, 0.25, 0.25], ["Sn", "4a", 0, 0, 0], ["Br", "24e", 0.2468, 0, 0]], "relaxed_in": "r²SCAN+rVV10", "starting_structure": "a calculated one from the Materials Project"}, "ground_state": {"method": "r²SCAN+rVV10", "program": "dft", "energy_above_hull_meV_per_atom": 0, "magnetic_order": "none"}, "notes_on_the_results": {"notes": ["The bands have a gap of 1.49 eV, against a gap of 1.58 eV without spin–orbit coupling.", "Within 0.3 eV of their bottom, the conduction bands have minima at Γ (one valley).", "The undoped values hang on the gap, and the coefficient above all on the assumption that electrons and holes have the same relaxation time. At 900 K they hold only for a perfect crystal, since a real one's defects can outnumber so few carriers. At 900 K the coefficient can be tens of μV/K off, since the sums count no state over 18 kT from the Fermi level. At 300 and 600 K the gap is too wide for the sums to give them.", "A null Seebeck coefficient at one doping is where the Fermi level would lie over 0.5 eV beyond the gap, which wasn't calculated."]}, "run_times": {"this_property": ["r²SCAN single point, 2 runs (9 atoms): 6 s (3×3×3 k-mesh) and 6 s (5×5×5 k-mesh) on 4 vCPUs (AMD EPYC).", "r²SCAN single point with band energies, 2 runs (9 atoms, 3×3×3 k-mesh): 4 s (bands at 2 k-points) and 7 s (bands at 20 k-points) on 4 vCPUs (AMD EPYC).", "r²SCAN+SOC single point with band energies, 2 runs (9 atoms, 3×3×3 k-mesh, bands at 10 k-points): 12 to 15 s each on 4 vCPUs (AMD EPYC).", "r²SCAN+SOC single point with band energies (9 atoms, 3×3×3 k-mesh, bands at 51 k-points): 13 s on 16 vCPUs (AMD EPYC).", "BoltzTraP2, band interpolation and Boltzmann transport (9 atoms, 12 bands, 43 irreducible k-points): 4 s on 4 vCPUs (Intel Xeon).", "BoltzTraP2, band interpolation and search for valleys (9 atoms, 12 bands, 43 irreducible k-points): 2 s on 4 vCPUs (Intel Xeon).", "Together these used 7.2 vCPU-minutes."]}}